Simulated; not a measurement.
{"formula": "La2Pt3Au4", "space_group": "Fmmm", "property": "relaxed structure and formation energy", "method": {"name": "r²SCAN", "program": "our DFT code", "known_error": "On alloys and other crystals with few anions or none in our tests, it missed measured formation enthalpies by 0.05 eV per atom and volumes by 1.5% on average. Its competing phases and elements may have used any of our builds. Put on one zero, their energies agreed within 0.13 meV per atom in nine of ten, but about one magnetic run in fifty ended in another state."}, "notes": ["A learned potential took the relaxation's first steps, and DFT finished it. No distortion of lower symmetry was looked for, except any that an order of spins or orbitals brings, so the crystal may be unstable against one.", "The values with spin–orbit coupling rest on a further run, with no atom moved. All the others leave it out. In our tests on six compounds, our DFT code and VASP differed by 0.01 eV per atom on average in the coupling's effect on the formation energy.", "The hull is built from a list of measured and predicted phases of these elements, in the same method. Most of those were relaxed by a learned potential and then loosely by DFT, which in a few left the potential's cell as it was.", "In our tests the cohesive energies of 22 transition metals missed by 0.4 eV per atom on average, and a compound carries its elements' errors in proportion.", "The states at the Fermi level are averaged over about 0.1 eV.", "A label such as Pt1 counts that element's sites, in the structure's order.", "The formation energy is relative to double hcp La, fcc Pt and fcc Au.", "Our list of phases has no other structure of this formula, so none was compared."], "caution": "Some of these results are doubtful; see the notes after them.", "structure": {"cell": {"a": 5.493, "b": 9.349, "c": 14.06}, "sites": [["La", "8i", 0, 0, 0.3722], ["Pt", "4a", 0, 0, 0], ["Pt", "8e", 0.25, 0.25, 0], ["Au", "16m", 0, 0.1589, 0.1733]], "relaxed_in": "r²SCAN", "before_relaxation": {"source": "a guess, made by putting other elements into another crystal's structure, and relaxing or resizing it with learned potentials", "space_group": "Fmmm", "cell": {"a": 5.513, "b": 9.353, "c": 14.194}, "sites": [["La", "8i", 0, 0, 0.3723], ["Pt", "4a", 0, 0, 0], ["Pt", "8e", 0.25, 0.25, 0], ["Au", "16m", 0, 0.1613, 0.171]]}}, "values": {"formation_energy_eV_per_atom": -0.842, "energy_above_hull_meV_per_atom": 3, "cohesive_energy_eV_per_atom": 5.13, "band_gap_eV": 0.0, "states_at_fermi_level_per_eV_per_atom": 0.4, "unenhanced_sommerfeld_coefficient_mJ_per_K2_per_mol_of_atoms": 0.93, "density_g_per_cm3": 15.19, "volume_Å3_per_atom": 20.06, "magnetic_order": "none", "formation_energy_with_spin_orbit_eV_per_atom": -0.828, "band_gap_with_spin_orbit_eV": 0.0, "states_at_fermi_level_with_spin_orbit_per_eV_per_atom": 0.4, "dimensions_of_bonding": 3, "is_polar": false, "nearest_neighbours_Å": {"Pt–Pt": 2.71, "Au–Au": 2.75, "La–Au": 3.17}, "neighbours": {"La": "8 Au (2 at 3.17, 4 at 3.19 and 2 at 3.25 Å), 6 Pt (4 at 3.25 and 2 at 3.28 Å) and 1 La at 3.59 Å", "Pt1": "4 Pt at 2.71 Å, 4 Au at 2.85 Å and 4 La at 3.28 Å [icosahedron]", "Pt2": "4 Pt (2 at 2.71 and 2 at 2.75 Å), 4 Au at 2.92 Å and 4 La at 3.25 Å [icosahedron]", "Au": "6 Au at 2.75 to 3.49 Å, 3 Pt (1 at 2.85 and 2 at 2.92 Å) and 4 La (1 at 3.17, 2 at 3.19 and 1 at 3.25 Å)"}, "lowest_mixture_of_other_formulas": [{"formula": "La14Au51", "space_group": "P-6", "share_of_atoms": 0.421, "formation_energy_eV_per_atom": -0.712, "structure_is_from": "the Materials Project"}, {"formula": "La3Pt8Au", "space_group": "R3m", "share_of_atoms": 0.421, "formation_energy_eV_per_atom": -1.029, "structure_is_from": "Alexandria"}, {"formula": "LaPt2Au3", "space_group": "Imm2", "share_of_atoms": 0.159, "formation_energy_eV_per_atom": -0.707, "structure_is_by_analogy": true}], "energy_above_that_mixture_meV_per_atom": 3}, "notes_on_the_results": {"notes": ["In a separate calculation of its elastic constants at 0 K, a strain lowered the structure's energy, so it came out mechanically unstable. These values are for it undistorted.", "The relaxed crystal is itself among the listed phases, one built by analogy with a form of Ca₂Pt₃Au₄.", "No lower state came from starting with parallel spins."]}, "run_times": {"relaxation_and_ground_state": ["The learned potential PET-MAD, first guess at the structure, which DFT may not use (9 atoms): 12 s on 4 vCPUs (AMD EPYC).", "Our DFT code, r²SCAN single point, 5 runs (9 atoms): from 9 s (192 k-points, light settings) to 20 s (480 k-points) on 4 vCPUs (AMD EPYC), summing to 77 s.", "Our DFT code, r²SCAN relaxation (9 atoms, 245 k-points, 5 steps): 12 s on 16 vCPUs (AMD EPYC).", "Our DFT code, r²SCAN single point with band energies (9 atoms, 240 k-points, bands at 195 k-points): 17 s on 16 vCPUs (AMD EPYC).", "Our DFT code, r²SCAN single point with density of states (9 atoms, 108 k-points, 864-point k-mesh for the density of states): 11 s on 16 vCPUs (AMD EPYC).", "Our DFT code, r²SCAN+SOC single point with density of states (9 atoms, 108 k-points, 864-point k-mesh for the density of states): 28 s on 16 vCPUs (AMD EPYC).", "Together these used 24 vCPU-minutes."]}}